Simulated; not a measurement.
{"material": "amorphous As₁₉Ge₉S₇₂", "family": "infrared chalcogenide glasses", "design": {"base": "S", "second": "As", "second_percent": 19, "third": "Ge", "third_percent": 9, "fourth": null, "fourth_percent": 0}, "nominal_atomic_percent": {"As": 19.0, "Ge": 9.0, "S": 72.0}, "method": "One cell of this glass, which learned potentials quenched from the melt and DFT then relaxed. One cell's values scatter about the glass's. The melts were cooled under a load, which was chosen to bring six trial glasses near their measured densities. So fast a quench leaves more disorder than a real glass has, and the composition may really crystallise or unmix. VASP then calculated the cells in r²SCAN+rVV10 at one k-point, without spin. A cell counts as relaxed if no force is over 0.15 eV/Å. A learned potential proposes how the ions follow a strain or a field, and directions in which it slides are pinned. That can leave one cell's modulus a fifth too high. The moduli are Voigt's averages, an upper bound. Neighbours are counted within 0.4 Å of the sum of their covalent radii but not across four-membered rings, and their means are over the atoms. The mean bond length averages each kind of bond's median. The formation energy is from the elements' crystals and molecules, whose runs had their own cutoff and k-meshes, with no correction. The electrons' responses are plain r²SCAN's. The spectrum is of independent electrons on a finer mesh, with the empty bands raised by HSE06's shift. Tauc's line is fitted where α is 100,000 to 400,000 per cm. The index is at 1550 nm, from that spectrum alone. The index leaves out the defects' absorption, below the Tauc gap or under 0.25 eV in r²SCAN. A nearly gapless cell's index can be a fifth from the others'.", "check_against_measurements": {"summary": "Against measurements on chalcogenide films and glasses, this method's mean error, and its root-mean-square error in a change, were: density 3% low and 4% (32 cases, and 1 with no value); Young's modulus 14% low and 20% (32 cases); index 7% high and 11% (18 cases); dielectric constant κ 4% high and 24% (8 cases, and 2 with no value); Tauc gap 22% low and 29% (27 cases). Over amorphous materials of all sorts, they were 1% high and 2% for 50 bond lengths, and 1% high and 13% for 53 coordination numbers. Between like materials the Tauc gap did no better than predicting no change. There were too few cases to judge dielectric constant κ. No formation energy or thermal conductivity was compared.", "properties": {"density": {"bar": "met", "least_change_taken_as_resolved": "10%"}, "Young's modulus": {"bar": "missed, with an error in a change of 20%, against a bar of 13% and 44% for predicting no change", "least_change_taken_as_resolved": "22%"}, "refractive index": {"bar": "missed, with an error in a change of 11%, against a bar of 3.5% and 22% for predicting no change", "least_change_taken_as_resolved": "13%"}, "mean bond length": {"bar": "missed, with an error in a change of 2.7% among films, against a bar of 2% and 22% for predicting no change", "least_change_taken_as_resolved": "4%"}, "mean coordination number": {"bar": "missed, with an error in a change of 13% (15% among films), against a bar of 10% and 69% for predicting no change", "least_change_taken_as_resolved": "17%"}}, "failed": {"Tauc gap, between like materials": "an error in a change of 29%, against a bar of 9% and 24% for predicting no change"}}, "atoms_in_the_cell": {"As": 20, "Ge": 9, "S": 74}, "density_g_per_cm3": 2.733, "youngs_modulus_gpa": 16.715, "mean_coordination": 2.369, "mean_bond_length_angstrom": 2.22, "formation_energy_ev_per_atom": -0.096, "bulk_modulus_gpa": 11.908, "shear_modulus_gpa": 6.601, "failures": [], "structure_from_the_learned_potential": {"cubic_cell_side_angstrom": 13.941, "positions_angstrom": {"As": [[1.315, 13.533, 1.702], [4.64, 9.573, 7.13], [11.847, 7.595, 11.266], [1.896, 0.204, 8.308], [8.816, 3.963, 3.198], [4.877, 13.111, 6.918], [8.319, 0.952, 4.853], [13.242, 11.269, 3.685], [11.359, 10.994, 12.199], [6.405, 4.719, 5.491], [2.74, 10.026, 11.69], [13.6, 3.927, 0.588], [7.891, 10.674, 6.553], [6.698, 4.422, 11.537], [5.315, 8.252, 0.653], [7.518, 9.381, 2.599], [11.685, 1.774, 12.569], [4.1, 12.719, 13.686], [2.04, 9.11, 4.449], [8.143, 11.912, 11.092]], "Ge": [[4.921, 1.715, 4.486], [0.202, 7.238, 1.856], [6.261, 7.931, 11.231], [11.169, 8.667, 0.663], [13.886, 2.433, 8.457], [2.934, 3.542, 12.949], [11.608, 5.321, 8.322], [3.262, 6.369, 12.119], [10.994, 6.115, 3.037]], "S": [[7.651, 12.887, 9.023], [7.028, 8.307, 4.586], [8.614, 0.785, 0.436], [11.519, 8.556, 7.686], [2.251, 11.43, 13.408], [9.129, 12.912, 4.035], [2.014, 4.728, 11.279], [4.362, 1.937, 12.266], [13.324, 9.158, 1.017], [10.581, 2.38, 9.018], [0.095, 10.708, 8.054], [7.365, 7.546, 1.266], [2.805, 8.285, 7.649], [12.033, 1.166, 8.25], [5.01, 5.587, 3.874], [3.593, 13.652, 1.737], [13.261, 12.805, 5.403], [10.28, 3.728, 7.496], [10.852, 6.941, 13.239], [4.115, 0.518, 8.58], [12.977, 0.391, 4.052], [7.059, 13.47, 13.894], [9.732, 5.443, 4.716], [10.594, 9.435, 10.732], [9.977, 2.128, 3.875], [7.473, 5.783, 8.417], [11.785, 1.444, 0.914], [1.504, 2.611, 0.41], [5.788, 6.016, 7.273], [8.552, 3.382, 12.368], [12.723, 3.737, 12.425], [8.675, 8.732, 5.719], [10.219, 12.743, 11.372], [10.527, 6.095, 10.125], [4.174, 5.213, 13.814], [10.371, 8.224, 2.697], [10.265, 4.637, 1.55], [7.875, 2.685, 0.284], [4.507, 6.876, 10.364], [2.217, 7.734, 2.638], [3.766, 13.857, 5.095], [9.909, 11.404, 7.191], [1.293, 1.841, 6.809], [3.339, 11.42, 7.02], [6.926, 13.662, 11.858], [12.316, 13.442, 0.376], [7.668, 6.43, 12.019], [0.475, 9.936, 11.188], [3.199, 0.245, 12.178], [0.484, 5.972, 0.04], [5.85, 9.535, 12.728], [2.423, 7.348, 5.878], [11.804, 6.841, 6.66], [0.844, 1.104, 3.4], [5.316, 10.214, 9.196], [7.408, 3.983, 9.388], [10.066, 10.504, 0.119], [1.395, 11.626, 2.93], [13.756, 9.369, 4.816], [9.312, 13.239, 7.942], [13.698, 4.626, 8.716], [1.172, 1.5, 10.071], [13.172, 6.017, 3.467], [7.49, 11.83, 4.568], [7.029, 9.093, 9.463], [3.683, 2.792, 2.944], [13.334, 0.096, 12.59], [3.279, 4.517, 3.965], [13.509, 8.806, 8.316], [13.939, 11.523, 10.047], [6.73, 1.268, 3.268], [5.343, 9.95, 2.139], [5.248, 2.968, 6.291], [2.299, 8.198, 12.975]]}}, "structure_relaxed_by_dft": {"cubic_cell_side_angstrom": 14.009, "positions_angstrom": {"As": [[1.333, 13.57, 1.722], [4.597, 9.595, 7.169], [11.883, 7.603, 11.365], [1.944, 0.255, 8.375], [8.846, 3.987, 3.241], [4.891, 13.138, 6.975], [8.346, 0.897, 4.85], [13.373, 11.353, 3.629], [11.435, 11.025, 12.259], [6.44, 4.753, 5.54], [2.709, 10.067, 11.758], [13.716, 3.919, 0.602], [7.99, 10.721, 6.552], [6.709, 4.502, 11.577], [5.415, 8.22, 0.632], [7.584, 9.389, 2.616], [11.796, 1.705, 12.638], [4.061, 12.768, 13.701], [2.001, 9.092, 4.447], [8.212, 11.956, 11.163]], "Ge": [[4.928, 1.717, 4.541], [0.172, 7.248, 1.828], [6.274, 8.016, 11.272], [11.212, 8.722, 0.66], [13.971, 2.481, 8.542], [2.997, 3.562, 13.013], [11.643, 5.357, 8.407], [3.281, 6.416, 12.198], [11.008, 6.177, 3.031]], "S": [[7.694, 12.912, 9.057], [7.142, 8.333, 4.627], [8.621, 0.845, 0.41], [11.556, 8.617, 7.742], [2.171, 11.531, 13.406], [9.13, 12.935, 3.963], [2.069, 4.744, 11.344], [4.386, 1.921, 12.317], [13.386, 9.181, 0.985], [10.652, 2.382, 9.093], [14.008, 10.877, 8.14], [7.476, 7.559, 1.264], [2.727, 8.348, 7.677], [12.126, 1.207, 8.297], [5.045, 5.608, 3.903], [3.618, 13.679, 1.708], [13.315, 12.878, 5.354], [10.319, 3.755, 7.59], [10.844, 6.983, 13.323], [4.18, 0.504, 8.638], [13.075, 0.389, 3.989], [7.079, 13.572, 13.937], [9.752, 5.514, 4.726], [10.648, 9.458, 10.802], [9.997, 2.154, 3.931], [7.562, 5.831, 8.451], [11.834, 1.35, 0.913], [1.572, 2.639, 0.418], [5.855, 6.049, 7.338], [8.546, 3.436, 12.437], [12.785, 3.697, 12.531], [8.809, 8.769, 5.712], [10.29, 12.766, 11.395], [10.556, 6.141, 10.206], [4.195, 5.264, 13.9], [10.401, 8.301, 2.697], [10.256, 4.678, 1.569], [7.893, 2.746, 0.285], [4.517, 6.936, 10.428], [2.199, 7.702, 2.624], [3.753, 13.944, 5.184], [9.991, 11.51, 7.169], [1.332, 1.916, 6.892], [3.323, 11.471, 7.095], [6.981, 13.725, 11.897], [12.379, 13.424, 0.312], [7.687, 6.498, 12.056], [0.461, 9.91, 11.225], [3.157, 0.279, 12.249], [0.408, 5.99, 14.001], [5.906, 9.594, 12.801], [2.376, 7.367, 5.927], [11.835, 6.895, 6.749], [0.915, 1.076, 3.417], [5.362, 10.277, 9.198], [7.509, 4.055, 9.446], [10.118, 10.566, 0.096], [1.508, 11.697, 3.017], [13.794, 9.402, 4.74], [9.37, 13.309, 8.034], [13.729, 4.664, 8.86], [1.201, 1.521, 10.149], [13.194, 6.091, 3.464], [7.507, 11.879, 4.569], [7.056, 9.145, 9.476], [3.72, 2.8, 2.977], [13.496, 0.091, 12.669], [3.335, 4.519, 4.025], [13.622, 8.953, 8.192], [13.933, 11.55, 10.208], [6.736, 1.268, 3.304], [5.375, 9.887, 2.151], [5.246, 3.002, 6.33], [2.334, 8.244, 13.078]]}}, "run_times": ["melt and quench on a learned NEP in LAMMPS, and an anneal on PET-MAD-S 1.6, 6 runs (97 to 103 atoms): 1,032 to 1,153 s each on 4 vCPUs (AMD EPYC).", "r²SCAN+rVV10 relaxation in VASP, 6 runs (97 to 103 atoms): 446 to 1,029 s each on 16 vCPUs (AMD EPYC, Intel Xeon).", "r²SCAN response to a field in VASP, with no result: 94 s on 16 vCPUs (AMD EPYC).", "r²SCAN+rVV10 elastic constants in VASP, 5 runs (97 to 103 atoms): 625 to 1,144 s each on 16 vCPUs (AMD EPYC).", "HSE06 levels in VASP, 4 runs (97 to 103 atoms): 158 to 1,031 s each on 16 vCPUs (AMD EPYC, Intel Xeon).", "r²SCAN optical spectrum in VASP, 4 runs (97 to 103 atoms): 455 to 755 s each on 16 vCPUs (AMD EPYC, Intel Xeon).", "r²SCAN response to a field in VASP, 3 runs (97 to 103 atoms): 1,241 to 2,717 s each on 16 vCPUs (AMD EPYC, Intel Xeon).", "r²SCAN+rVV10 force constants in VASP, 3 runs (97 to 103 atoms): 491 to 656 s each on 16 vCPUs (AMD EPYC).", "r²SCAN+rVV10 elastic constants in VASP, with no result: 893 s on 16 vCPUs (AMD EPYC)."]}